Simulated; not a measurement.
{"formula": "Cs2KCa2Cl7", "space_group": "I4/mmm", "property": "electric field gradients and quadrupole couplings", "method": {"name": "r²SCAN+rVV10", "program": "dft", "known_error": "In our tests on 74 crystals, 83 quadrupole couplings of various elements lay typically 10% from the measured ones, and within 25% four times in five, though small ones can be far off."}, "notes": ["The gradients are for atoms at rest. Vzz is the tensor's principal value of largest size. A coupling is the size of eQVzz/h, for the isotope's tabulated quadrupole moment Q (Stone, IAEA, INDC(NDS)-0833, 2021). A site's number counts its element's sites in the structure's order.", "The remaining notes are on the crystal's structure and ground state.", "The gap of a halide in r²SCAN+rVV10 is typically 25 to 35% too narrow, by our tests."], "values": {"sites": {"Cs": {"Vzz_1e21_V_per_m2": -2.89, "asymmetry": 0.0, "isotope": "133Cs", "quadrupole_coupling_size_MHz": 0.239, "highest_NQR_line_MHz": 0.051}, "K": {"Vzz_1e21_V_per_m2": 0.181, "asymmetry": 0.0, "isotope": "39K", "quadrupole_coupling_size_MHz": 0.264, "highest_NQR_line_MHz": 0.132}, "Ca": {"Vzz_1e21_V_per_m2": -0.41, "asymmetry": 0.0, "isotope": "43Ca", "quadrupole_coupling_size_MHz": 0.4, "highest_NQR_line_MHz": 0.086}, "Cl1": {"Vzz_1e21_V_per_m2": 2.71, "asymmetry": 0.0, "Vzz_axis": "along c (towards a neighbouring Ca)", "isotope": "35Cl", "quadrupole_coupling_size_MHz": 5.36, "highest_NQR_line_MHz": 2.68}, "Cl2": {"Vzz_1e21_V_per_m2": 1.03, "asymmetry": 0.0, "Vzz_axis": "along c (towards a neighbouring Ca)", "isotope": "35Cl", "quadrupole_coupling_size_MHz": 2.04, "highest_NQR_line_MHz": 1.02}, "Cl3": {"Vzz_1e21_V_per_m2": 2.43, "asymmetry": 0.31, "Vzz_axis": "at right angles to c (towards a neighbouring Ca)", "isotope": "35Cl", "quadrupole_coupling_size_MHz": 4.81, "highest_NQR_line_MHz": 2.44}}}, "structure": {"cell": {"a": 5.323, "c": 27.57}, "sites": [["Cs", "4e", 0, 0, 0.1817], ["K", "2a", 0, 0, 0], ["Ca", "4e", 0, 0, 0.4029], ["Cl", "2b", 0, 0, 0.5], ["Cl", "4e", 0, 0, 0.3053], ["Cl", "8g", 0, 0.5, 0.0919]], "relaxed_in": "r²SCAN+rVV10", "starting_structure": "a calculated one from the Alexandria database"}, "ground_state": {"method": "r²SCAN+rVV10", "program": "dft", "energy_above_hull_meV_per_atom": 42, "magnetic_order": "none"}, "notes_on_the_results": {"notes": ["By Löwdin's projections, Cl1's p orbital along the axis of Vzz holds 1.82 electrons, and the two across it 1.90 each on average; Cl2's p orbital along the axis of Vzz holds 1.82 electrons, and the two across it 1.86 each on average; Cl3's p orbital along the axis of Vzz holds 1.81 electrons, and the two across it 1.87 each on average. These counts move charge from anions to cations, so they compare only between sites with like neighbours, and to about 0.03 electron. In our tests an imbalance of under 0.2 electron followed the gradient poorly."]}, "run_times": {"this_property": ["r²SCAN+rVV10 single point with electric field gradients (12 atoms, 100 k-points): 29 s on 4 vCPUs (Intel Xeon).", "r²SCAN+rVV10 single point (12 atoms, 100 k-points): 25 s on 4 vCPUs (Intel Xeon).", "Together these used 3.6 vCPU-minutes."]}}